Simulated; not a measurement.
{"formula": "La10Sn4O3", "space_group": "I4/mmm", "property": "Bader charges", "method": {"name": "r²SCAN, with Bader's analysis of the density", "program": "our DFT code", "known_error": "In our tests on over 100 crystals, our DFT code's and VASP's mean charges of an element differed by 0.01 e in the median, and by about 0.3 e at most, in perchlorates, where our DFT code's match a calculation with all the electrons."}, "notes": ["Sites are numbered by element in the order of the structure's list, and are given only where an element's atoms differ by 0.05 e or more.", "A Bader charge is not an oxidation state: in a salt it's usually smaller, and in an alloy it also counts how the atoms share the space.", "Our own script averages the atoms' charges, and gives any maximum of the density on a bond between two like atoms of a non-metal or metalloid to those atoms.", "Electrons between the atoms, as in an electride, count as an atom's unless the density has a maximum there.", "The values leave out spin–orbit coupling."], "values": {"mean_charges_e": {"La": 1.22, "Sn": -1.95, "O": -1.47}, "charges_of_unlike_sites_e": {"La1": 1.13, "La2": 1.08, "La3": 1.44, "La4": 1.22, "Sn1": -1.98, "Sn2": -1.92}, "mean_basin_volumes_Å3": {"La": 25.1, "Sn": 44.7, "O": 12.5}}, "structure": {"cell": {"a": 5.006, "c": 37.282}, "sites": [["La", "4c", 0, 0.5, 0], ["La", "4e", 0, 0, 0.0682], ["La", "4e", 0, 0, 0.2125], ["La", "8g", 0, 0.5, 0.1358], ["Sn", "4e", 0, 0, 0.301], ["Sn", "4e", 0, 0, 0.4317], ["O", "2a", 0, 0, 0], ["O", "4e", 0, 0, 0.1389]], "relaxed_in": "r²SCAN", "starting_structure": "a calculated one from the Alexandria database"}, "ground_state": {"method": "r²SCAN", "program": "our DFT code", "energy_above_hull_meV_per_atom": 23, "magnetic_order": "none"}, "run_times": {"this_property": ["Our DFT code, r²SCAN single point with Bader charges (17 atoms, 200 k-points): 14 s on 16 vCPUs (AMD EPYC)."]}}